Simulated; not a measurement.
{"formula": "MnV3Se6", "space_group": "R3", "property": "Bader charges", "method": {"name": "r²SCAN, with Bader's analysis of the density", "program": "our DFT code", "known_error": "In our tests on over 100 crystals, our DFT code's and VASP's mean charges of an element differed by 0.01 e in the median, and by about 0.3 e at most, in perchlorates, where our DFT code's match a calculation with all the electrons."}, "notes": ["A Bader charge is not an oxidation state: in a salt it's usually smaller, and in an alloy it also counts how the atoms share the space.", "Our own script averages the atoms' charges, and gives any maximum of the density on a bond between two like atoms of a non-metal or metalloid to those atoms.", "Electrons between the atoms, as in an electride, count as an atom's unless the density has a maximum there.", "The remaining notes are on the crystal's structure and ground state.", "r²SCAN can give a metal moments that are too large, or that the real one lacks, and can choose the wrong order."], "caution": "The crystal's structure or ground state is in some doubt; see the notes after the results.", "structure": {"cell": {"a": 6.455, "c": 16.941}, "sites": [["Mn", "3a", 0, 0, 0], ["V", "3a", 0, 0, 0.182], ["V", "3a", 0, 0, 0.5045], ["V", "3a", 0, 0, 0.6855], ["Se", "9b", 0.0131, 0.6701, 0.7654], ["Se", "9b", 0.02, 0.3431, 0.2643]], "relaxed_in": "r²SCAN", "starting_structure": "a calculated one from the Alexandria database"}, "values": {"mean_charges_e": {"Mn": 1.18, "V": 1.37, "Se": -0.88}, "mean_basin_volumes_Å3": {"Mn": 11.5, "V": 10.7, "Se": 26.7}}, "ground_state": {"method": "r²SCAN", "program": "our DFT code", "energy_above_hull_meV_per_atom": 46, "magnetic_order": "ferromagnetic"}, "notes_on_the_results": {"notes": ["The remaining notes are on the crystal's structure and ground state.", "The Mn and V ions lie on a symmetry axis and, by a rough count from the net moment, may have their d level partly filled, and no run started from a Jahn–Teller distortion that alternates from ion to ion. So r²SCAN could have missed a gap that needs such a distortion, or an order of the orbitals or charges.", "The ground state's bands, in r²SCAN, touch or overlap only slightly, and that functional can close a real gap."]}, "run_times": {"this_property": ["Our DFT code, r²SCAN single point with Bader charges (10 atoms, 448 k-points, spin-polarised): 76 s on 16 vCPUs (AMD EPYC)."]}}